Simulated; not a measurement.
{"formula": "InGaS2", "space_group": "C2/c", "property": "band gap under pressure", "method": {"name": "r²SCAN+rVV10, from cells of slightly less and more volume with the shape and atoms relaxed, at 0 K", "program": "dft", "known_error": "In our tests of r²SCAN on nine mostly stiff crystals without moments, the gap's dE/d ln V was on average 1.0 eV from the measured one and its dE/dP 7 meV per GPa, though a soft crystal's error per GPa can be many times that."}, "caution": "The crystal's structure or ground state is in some doubt; see the notes after the results.", "structure": {"cell": {"a": 9.953, "b": 8.036, "c": 5.975, "beta": 127.41}, "sites": [["In", "4e", 0, 0.0628, 0.25], ["Ga", "4e", 0, 0.5125, 0.25], ["S", "8f", 0.1539, 0.346, 0.1667]], "relaxed_in": "r²SCAN+rVV10", "starting_structure": "a calculated one from the Open Quantum Materials Database"}, "values": {"gap_slope_with_pressure_meV_per_GPa": -175, "gap_slope_with_log_volume_eV": 4.13, "least_direct_gap_slope_with_log_volume_eV": 6.67, "hydrostatic_bulk_modulus_GPa": 23.7}, "ground_state": {"method": "r²SCAN+rVV10", "program": "dft", "energy_above_hull_meV_per_atom": 78, "band_gap_eV": 0.67, "magnetic_order": "none"}, "notes_on_the_results": {"notes": ["With 2% less and more volume (steps of 0.02 in ln V), and the shape and atoms relaxed, the pressure changes by +0.50 and −0.44 GPa, which is a bulk modulus of 23.7 GPa. Each 1% of volume changes a by 0.44%, b by 0.50% and c by 0.08%, and the angles too.", "The r²SCAN+rVV10 gap changes by −81 meV when squeezed and by +85 meV when stretched, so dE/d ln V is 4.13 eV and dE/dP is −174.6 meV per GPa.", "The least direct gap changes by −135 meV when squeezed and by +132 meV when stretched, so its dE/d ln V is 6.67 eV and its dE/dP is −281.8 meV per GPa.", "The remaining notes are on the crystal's structure and ground state.", "The crystal's relaxation moved far from the starting structure.", "Another structure of this formula, one from Alexandria in space group I4/mcm, lies 64 meV per atom below the crystal.", "At its size, the gap in r²SCAN+rVV10 is typically 20 to 40% too narrow, by our tests, and can be under half the real one."]}, "run_times": {"this_property": ["r²SCAN+rVV10 relaxation in a fixed cell, 9 runs (8 atoms, 224 k-points): from 8 s (1 step) to 20 s (4 steps) on 16 vCPUs, summing to 1.7 min.", "r²SCAN+rVV10 single point with band energies, 3 runs (8 atoms): from 6 s (140 k-points, bands at 53 k-points) to 9 s (120 k-points, bands at 61 k-points) on 16 vCPUs (Intel Xeon), summing to 23 s.", "Together these used 34 vCPU-minutes."]}}